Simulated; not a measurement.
{"formula": "Nd4Sb3", "space_group": "I-43d", "property": "orbital make-up of the electronic states", "method": {"name": "r²SCAN+rVV10, with Löwdin's projections of the states", "program": "our DFT code", "known_error": "In our tests on 61 crystals, our DFT code and VASP agreed within 0.05 eV on a centre and 1 point on a share nine times in ten, but another choice of orbitals often changes a share by 10 to 60% of itself, and typically moves a centre by 0.1 eV, or by 0.3 for an early metal's d and 0.7 for a metal's p."}, "notes": ["Our DFT code projects the states on free atoms' orbitals, made orthogonal by Löwdin's method, and our own script averages over energy, so counts and shares are approximate.", "A shell's centre is the mean energy of the middle 80% of its filled states, over all its element's atoms, and its marks are the means around their 10% and 90% points. Its count includes its share of the bonds, so a formally empty shell has one too.", "Energies are from the Fermi level, and states are counted down to −17 eV. A shell may have gaps between its marks, so its centre is a mean and needn't be a level. Weight in a distant band can pull a mark far out, and the centre too.", "Densities of states are of both spins, and are converged to about 5%, except beside narrow peaks and in dips. Those at the Fermi level are averaged over about 0.1 eV, so beside a steep edge they take in its tail.", "The rest of the states lies in shells that aren't named, such as most elements' outer s, or in no orbital, as between the atoms. Most metals' empty p shells aren't projected on, so their neighbours' counts and shares take in part of that weight.", "The d shell of Nd is wide enough to take in part of the neighbours' states, so its weight in the filled states and at the Fermi level can be too high.", "These states are calculated without spin–orbit coupling, which would split Sb 5p.", "The remaining notes are on the crystal's structure and ground state.", "Nd is calculated as trivalent, with its 4f electrons held in the core, so their moment and levels are left out. Its PAW file is pslibrary's, regenerated with an added f projector that was set by agreement with VASP.", "The ground state's values with spin–orbit coupling are our DFT code's without it, plus the changes that VASP finds in r²SCAN, since our DFT code can't add it with our PAW files that hold 4f electrons in the core."], "values": {"filled_shells": {"Nd 5d": {"electrons_per_atom": 2.3, "centre_eV": -2.14, "lower_mark_eV": null, "upper_mark_eV": -0.2}, "Sb 5s": {"electrons_per_atom": 1.5, "centre_eV": -9.51, "lower_mark_eV": -9.9, "upper_mark_eV": -9.0}, "Sb 5p": {"electrons_per_atom": 3.7, "centre_eV": -2.76, "lower_mark_eV": -4.0, "upper_mark_eV": -1.8}}, "states_at_the_fermi_level_per_eV_per_atom": 0.99, "mean_states_per_eV_per_atom_in_ranges_from_the_fermi_level": {"−1.5 to 0 eV": 0.31, "−0.3 to 0 eV": 0.97, "0 to 0.3 eV": 1.01, "0 to 1.5 eV": 0.73}, "shares_at_the_fermi_level_percent": {"Nd 5d": 84, "Sb 5p": 8, "the rest": 7}, "states_at_the_fermi_level_per_eV_per_atom_of_its_element": {"Nd 5d": 1.46, "Sb 5s": 0.01, "Sb 5p": 0.19}}, "structure": {"cell": {"a": 9.46}, "sites": [["Nd", "16c", 0.0704, 0.0704, 0.0704], ["Sb", "12a", 0.375, 0, 0.25]], "relaxed_in": "r²SCAN+rVV10", "starting_structure": "a measured one from the Crystallography Open Database"}, "ground_state": {"method": "r²SCAN+rVV10", "program": "our DFT code", "energy_above_hull_meV_per_atom": 9, "magnetic_order_without_4f_moments": "none"}, "notes_on_the_results": {"notes": ["Part of Nd 5d lies far down, among the s bands, which pull its lower mark down to −6.5 eV, so that isn't given as a value.", "Within 1.5 eV of the Fermi level the density of states, per eV and atom and averaged over about 0.1 eV, is highest (1.13) at −0.30 eV. It stays above half of that from −0.42 to +0.33 eV. Unaveraged, it is under 0.002, as in a gap or a very light band, from about −0.88 to −0.63 eV."]}, "run_times": {"this_property": ["Our DFT code, r²SCAN+rVV10 single point with density of states (14 atoms, 6×6×6 k-mesh, 10×10×10 k-mesh for the density of states): 2.0 min on 16 vCPUs (AMD EPYC)."]}}